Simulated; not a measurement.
{"formula": "PdZrSe2", "space_group": "P2_1/c", "property": "relaxed structure and formation energy", "method": {"name": "r²SCAN+rVV10", "program": "dft", "known_error": "On layered crystals in our tests, it missed measured formation enthalpies by 0.08 eV per atom and volumes by 1.9% on average. Its competing phases and elements may have used any of our builds. Put on one zero, their energies agreed within 0.13 meV per atom in nine of ten, but about one magnetic run in fifty ended in another state."}, "notes": ["A learned potential took the relaxation's first steps, and DFT finished it. No distortion of lower symmetry was looked for, except any that an order of spins or orbitals brings, so the crystal may be unstable against one.", "The hull is built from a list of measured and predicted phases of these elements, in the same method. Most of those were relaxed by a learned potential and then loosely by DFT, which in a few left the potential's cell as it was.", "In our tests the cohesive energies of 22 transition metals missed by 0.4 eV per atom on average, and a compound carries its elements' errors in proportion.", "A label such as Se1 counts that element's sites, in the structure's order.", "The formation energy is relative to fcc Pd (ferromagnetic in r²SCAN+rVV10, unlike the real metal; the moments lower that metal by about 10 meV per Pd atom), ω-Zr (lower in r²SCAN+rVV10 than its usual form) and trigonal Se.", "Our list of phases has no other structure of this formula, so none was compared."], "caution": "Some of these results are doubtful; see the notes after them.", "structure": {"cell": {"a": 7.5, "b": 6.775, "c": 8.364, "beta": 118.32}, "sites": [["Pd", "4e", 0.114, 0.1626, 0.06], ["Zr", "4e", 0.0523, 0.5477, 0.8183], ["Se", "4e", 0.2247, 0.7084, 0.1681], ["Se", "4e", 0.3184, 0.2433, 0.3933]], "relaxed_in": "r²SCAN+rVV10", "before_relaxation": {"source": "a calculated one from the Alexandria database", "space_group": "P2_1/c", "cell": {"a": 8.004, "b": 6.841, "c": 8.405, "beta": 117.17}, "sites": [["Pd", "4e", 0.1072, 0.1637, 0.0553], ["Zr", "4e", 0.0478, 0.5459, 0.8179], ["Se", "4e", 0.2116, 0.7088, 0.1653], ["Se", "4e", 0.2997, 0.2397, 0.3865]]}}, "values": {"formation_energy_eV_per_atom": -1.059, "energy_above_hull_meV_per_atom": 139, "cohesive_energy_eV_per_atom": 5.02, "band_gap_eV": 0.26, "gap_is_direct": true, "least_direct_gap_eV": 0.26, "density_g_per_cm3": 6.31, "volume_Å3_per_atom": 23.38, "magnetic_order": "none", "dimensions_of_bonding": 2, "is_polar": false, "nearest_neighbours_Å": {"Pd–Se": 2.5, "Zr–Se": 2.66}, "neighbours": {"Pd": "4 Se (3 at 2.50 to 2.59 and 1 at 3.20 Å), 1 Pd at 2.68 Å and 4 Zr at 2.77 to 3.20 Å [1 more Se at 3.80 Å]", "Zr": "5 Se at 2.66 to 2.86 Å, 4 Pd at 2.77 to 3.20 Å and 3 Zr at 3.54 Å", "Se1": "2 Pd at 2.50 and 3.20 Å and 3 Zr (1 at 2.74, 1 at 2.75 and 1 at 2.80 Å)", "Se2": "2 Pd at 2.52 and 2.59 Å and 2 Zr at 2.66 and 2.86 Å"}, "lowest_mixture_of_other_formulas": [{"formula": "ZrSe2", "space_group": "P-3m1", "share_of_atoms": 0.677, "formation_energy_eV_per_atom": -1.57, "structure_is_from": "the Materials Project"}, {"formula": "ZrPd8", "space_group": "I4/mmm", "share_of_atoms": 0.219, "formation_energy_eV_per_atom": -0.441, "structure_is_by_analogy": true}, {"formula": "Pd17Se15", "space_group": "Pm-3m", "share_of_atoms": 0.104, "formation_energy_eV_per_atom": -0.371, "structure_is_from": "the Materials Project"}], "energy_above_that_mixture_meV_per_atom": 139}, "notes_on_the_results": {"notes": ["With a gap as narrow as this crystal's, r²SCAN+rVV10 can put the wrong valley lowest, as it does in Ge.", "Through its 4 Se, Pd shares edges with 1 Pd and 4 Zr, and corners with 2 Pd (Pd–Se–Pd 116°) and 2 Zr. Through its 5 Se, Zr shares edges with 4 Pd and 3 Zr, and corners with 2 Pd and 2 Zr (Zr–Se–Zr 129°).", "The strongest bonds, judged by their lengths, form layers, and the shortest contact between those is Se–Se at 3.66 Å.", "No moments survive from a start with parallel spins.", "The band gap is direct, at Γ.", "In r²SCAN+rVV10, a gap as narrow as this crystal's is often half the real one, or less."]}, "run_times": {"relaxation_and_ground_state": ["The learned potential PET-MAD, first guess at the structure, which DFT may not use (16 atoms): 10 s on 4 vCPUs (Intel Xeon).", "r²SCAN+rVV10 single point, 3 runs (16 atoms): from 9 s (36 k-points, spin-polarised, light settings) to 14 s (128 k-points) on 16 vCPUs (AMD EPYC), summing to 34 s.", "r²SCAN+rVV10 single point (16 atoms, 36 k-points, light settings): 15 s on 4 vCPUs (AMD EPYC).", "r²SCAN+rVV10 relaxation, 2 runs (16 atoms): 20 s (120 k-points, 2 steps) and 27 s (60 k-points, 10 steps) on 16 vCPUs (AMD EPYC).", "r²SCAN+rVV10 single point with band energies, 2 runs (16 atoms, 72 k-points): 9 s (bands at 5 k-points) and 24 s (bands at 120 k-points) on 16 vCPUs (AMD EPYC).", "Together these used 32 vCPU-minutes."]}}